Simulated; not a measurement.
{"formula": "CsDyMo2O8", "space_group": "P2/c", "property": "lattice thermal conductivity", "of": {"temperature_K": 300}, "method": {"name": "the phonons' Boltzmann equation with three-phonon, four-phonon and isotope scattering, and wave-like tunnelling between branches, on forces from r²SCAN", "program": "Our DFT code, phono3py 4.13 and FourPhonon 1.3, with our own scripts for the force constants", "known_error": "In our test of r²SCAN near 300 K on 44 crystals that are bonded in three dimensions, it lay typically 13% above single crystals' measured values and 50% above polycrystals', and one in ten was off by a factor of 2."}, "notes": ["The crystal is taken as perfectly ordered, and any mixing of its elements on one kind of site, as in a solid solution, would usually lower the conductivity, and greatly if their masses differ widely.", "The conductivity is a mean over directions, for the perfect lattice as it is at 0 K, whether or not that survives to this temperature.", "The force constants were fitted to the forces in 70 randomly displaced supercells, with Born charges found by perturbation theory in our DFT code with r²SCAN.", "The strongest bonds set the cubic forces' share, which says little of a loosely held atom.", "The carriers' medians are weighted by the heat that each mode carries, and that of the free path needn't be the product of the other two. These medians follow whichever modes still carry the heat, so more scattering can raise them.", "The carriers' speed along a direction is only its part that way, and the figures that name no direction are of the mean.", "Branches are counted from the lowest at each wavevector.", "The phonons' mesh has 225 wavevectors, and a listed mode's share of the heat is that of all its equivalent wavevectors together. The modes nearest Γ also stand for the longer waves that the mesh misses, so their shares, and those of the lowest frequencies, depend on the mesh.", "Tunnelling between branches is in the conductivity, and is left out of the shares of the heat and of the medians.", "The 4f levels of Dy, which scatter phonons and hold heat in a real crystal, are left out.", "Wavevectors q are in the reciprocal axes of the conventional cell.", "Our tests of these vibrations against measurement had no crystal with a partly filled 4f shell in the core.", "The remaining notes are on the crystal's structure and ground state.", "Dy is calculated as trivalent, with its 4f electrons held in the core, so their moment and levels are left out. Its PAW file is pslibrary's, regenerated with an added f projector that was set by agreement with VASP.", "The gap in r²SCAN is usually too narrow, but the 4f levels that are left out, above all Pr's and Tb's, can really lie inside a wide gap, and make the real one narrower still."], "caution": "Some of these results are doubtful; see the notes after them.", "values": {"conductivity_W_per_m_K": 1.1, "conductivity_by_axis_W_per_m_K": {"a": 0.51, "b": 1.2, "c": 1.7}, "isotopically_pure_conductivity_W_per_m_K": 1.1, "conductivity_in_100_nm_grains_W_per_m_K": 1.1, "conductivity_by_axis_within_one_100_nm_grain_W_per_m_K": {"a": 0.48, "b": 1.1, "c": 1.6}, "frequency_below_which_heat_is_carried_in_100_nm_grains_cm-1": {"50%": 66, "90%": 392}, "percent_of_heat_by_the_lowest_three_branches_in_100_nm_grains": 37, "lattice_thermal_diffusivity_mm2_per_s": 0.58, "isochoric_heat_capacity_MJ_per_m3_K": 1.96, "heat_carriers": {"median_free_path_nm": 2.7, "median_speed_km_per_s": 1.6, "median_lifetime_ps": 2.2, "percent_of_heat_capacity_that_carries_half_the_heat": 6.1}, "heat_carriers_along_the_best_direction": {"median_speed_km_per_s": 1.4, "median_lifetime_ps": 1.3, "percent_of_heat_capacity_that_carries_half_the_heat": 5.0}, "heat_carriers_along_the_worst_direction": {"median_speed_km_per_s": 0.94, "median_lifetime_ps": 4.4, "percent_of_heat_capacity_that_carries_half_the_heat": 0.61}, "frequency_below_which_heat_is_carried_cm-1": {"50%": 60, "90%": 377}, "percent_of_heat_by_frequency_cm-1": {"0 to 100": 61, "100 to 200": 14, "200 to 300": 9, "300 to 400": 7, "400 to 500": 2, "500 to 600": 0, "600 to 700": 0, "700 to 800": 3, "over 800": 4}, "percent_of_heat_by_branch": {"1": 14, "2": 13, "3": 15, "4": 3, "5": 2, "6": 2, "7 to 72": 52}, "modes_that_carry_the_most_heat": [{"branch": 3, "at": "q = (0, 1/9, 0)", "equivalent_wavevectors": 2, "frequency_cm-1": 33, "speed_km_per_s": 4.0, "lifetime_ps": 13, "percent_of_heat": 4.2}, {"branch": 3, "at": "q = (0, 0, 1/5)", "equivalent_wavevectors": 2, "frequency_cm-1": 28, "speed_km_per_s": 3.3, "lifetime_ps": 6.5, "percent_of_heat": 1.7}, {"branch": 3, "at": "q = (1/5, 0, 0)", "equivalent_wavevectors": 2, "frequency_cm-1": 20, "speed_km_per_s": 2.8, "lifetime_ps": 9.6, "percent_of_heat": 1.4}, {"branch": 2, "at": "q = (0, 1/9, 1/5)", "equivalent_wavevectors": 4, "frequency_cm-1": 24, "speed_km_per_s": 1.9, "lifetime_ps": 9.3, "percent_of_heat": 1.4}, {"branch": 1, "at": "q = (0, 0, 1/5)", "equivalent_wavevectors": 2, "frequency_cm-1": 13, "speed_km_per_s": 2.0, "lifetime_ps": 14, "percent_of_heat": 1.4}, {"branch": 3, "at": "q = (1/5, 1/9, 0)", "equivalent_wavevectors": 4, "frequency_cm-1": 35, "speed_km_per_s": 2.7, "lifetime_ps": 4.1, "percent_of_heat": 1.1}, {"branch": 1, "at": "q = (1/5, 0, 0)", "equivalent_wavevectors": 2, "frequency_cm-1": 9, "speed_km_per_s": 1.6, "lifetime_ps": 24, "percent_of_heat": 1.1}, {"branch": 1, "at": "q = (0, 1/9, 1/5)", "equivalent_wavevectors": 4, "frequency_cm-1": 19, "speed_km_per_s": 2.0, "lifetime_ps": 6.9, "percent_of_heat": 1.0}], "heat_capacity_weighted_anharmonic_linewidth_percent_of_frequency": 3.6, "cubic_forces_at_classical_thermal_displacements_percent_of_harmonic": 14, "four_phonon_percent_of_heat_carrying_phonons_scattering": 13, "tunnelling_percent_of_conductivity": 26}, "structure": {"cell": {"a": 9.664, "b": 5.029, "c": 7.977, "beta": 93.07}, "sites": [["Cs", "2e", 0, 0.062, 0.25], ["Dy", "2f", 0.5, 0.9987, 0.25], ["Mo", "4g", 0.3066, 0.479, 0.4871], ["O", "4g", 0.1423, 0.3879, 0.9741], ["O", "4g", 0.3162, 0.2596, 0.3132], ["O", "4g", 0.3161, 0.2635, 0.6639], ["O", "4g", 0.4343, 0.2494, 0.9958]], "relaxed_in": "r²SCAN", "starting_structure": "a calculated one from the Materials Project"}, "ground_state": {"method": "r²SCAN", "program": "our DFT code", "energy_above_hull_meV_per_atom": 0, "magnetic_order_without_4f_moments": "none"}, "notes_on_the_results": {"notes": ["The conductivity would be 13% higher without four-phonon scattering, and 2% lower in the relaxation-time approximation.", "Our own correction for the longest sound waves, which phono3py's mesh samples poorly, gives 7% of the conductivity.", "The grains' walls are taken to scatter every phonon. The conductivity in grains includes 0.30 W/(m K) of tunnelling, which was calculated again with the walls' scattering added to the modes' widths. The values by axis within one grain include tunnelling.", "Tunnelling isn't calculated again for the mean values without four-phonon scattering and with one isotope of each element, but is held at 0.30 W/(m K).", "By the fitted force constants, the lowest optical mode at Γ is 37 cm⁻¹, moving the atoms mostly along b, with 96% of its kinetic energy on Cs; and the lowest mode of the waves that double the cell, at q = (1/2, 0, 0), is 16 cm⁻¹, with 30% of its kinetic energy on Mo, 26% on Dy, 25% on Cs and 20% on O. Under 40 cm⁻¹ the fit can be off by tens of cm⁻¹, and can hide a weak instability. A mode can be low because its atoms are heavy, so these shares needn't show which atom is held most loosely.", "In its harmonic spectrum, by frozen waves, a mode at Γ or on the zone's boundary is too soft, beside the calculation's noise, to be sure of its frequency or that it's real."]}, "run_times": {"this_property": ["Drawing of randomly displaced supercells: 2 s on 4 vCPUs (AMD EPYC).", "Our DFT code, r²SCAN single point, 74 runs: from 9 s (72 atoms, 3 k-points) to 35 s (120 atoms, 6 k-points) on 16 vCPUs (AMD EPYC), summing to 22 min.", "Our DFT code, r²SCAN DFPT permittivity and Born charges with their ground state (24 atoms, 32 k-points): 2.8 min on 16 vCPUs (AMD EPYC).", "phono3py and FourPhonon, phonon Boltzmann transport with three-phonon scattering and randomly sampled four-phonon processes, after a fit of force constants to given forces (24 atoms, 225 three-phonon q-points): 6.6 min on 16 vCPUs (AMD EPYC).", "Together these used 8.3 vCPU-hours."]}}